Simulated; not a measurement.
{"formula": "H4B2O4", "space_group": "P2_1/c", "property": "relaxed structure and ground state", "method": {"name": "r²SCAN", "program": "VASP 6.6.1", "in_general": "The crystal is relaxed with density functional theory in VASP, a plane-wave PAW code, using r²SCAN, a meta-GGA functional, with spin. DFT starts from a learned potential's guess (PET-MAD or PET-OMat) where that lies near the starting structure, and from the starting structure too where the guess goes far. A few collinear magnetic orders are tried wherever a moment survives, and the relaxation keeps the starting symmetry unless such an order lowers it. All this is at 0 K, for perfectly ordered crystals, without zero-point energy, spin–orbit coupling, a Hubbard U or long-range dispersion forces. VASP gives the energies, forces and stresses, and our own optimiser moves the atoms and the cell, with the stress corrected for the finite cutoff."}, "notes": ["Its formula, as written here, counts as 2 formula units."], "values": {"volume_Å3_per_atom": 8.96, "density_g_per_cm3": 1.66, "formation_energy_eV_per_atom": -1.422, "cohesive_energy_eV_per_atom": 4.71, "band_gap_eV": 5.25, "least_direct_gap_eV": 5.25, "magnetic_order": "none"}, "structure": {"cell": {"a": 7.404, "b": 7.637, "c": 7.079, "beta": 116.42}, "sites": [["H", "4e", 0.0645, 0.2021, 0.0615], ["H", "4e", 0.203, 0.5641, 0.7013], ["H", "4e", 0.3355, 0.6189, 0.3431], ["H", "4e", 0.3789, 0.1612, 0.8844], ["B", "4e", 0.0807, 0.5764, 0.0844], ["B", "4e", 0.4235, 0.0825, 0.4243], ["O", "4e", 0.0551, 0.7462, 0.5601], ["O", "4e", 0.2451, 0.0565, 0.2474], ["O", "4e", 0.251, 0.522, 0.2559], ["O", "4e", 0.4769, 0.2471, 0.9795]], "relaxed_in": "r²SCAN", "starting_structure": "a measured one from the Crystallography Open Database", "before_relaxation": {"space_group": "P2_1/c", "cell": {"a": 7.409, "b": 7.666, "c": 7.042, "beta": 116.04}, "sites": [["H", "4e", 0.048, 0.211, 0.042], ["H", "4e", 0.208, 0.546, 0.708], ["H", "4e", 0.328, 0.605, 0.334], ["H", "4e", 0.392, 0.176, 0.901], ["B", "4e", 0.08, 0.5763, 0.0839], ["B", "4e", 0.4235, 0.0816, 0.4243], ["O", "4e", 0.0537, 0.7468, 0.5591], ["O", "4e", 0.2462, 0.0551, 0.2479], ["O", "4e", 0.2498, 0.5226, 0.2543], ["O", "4e", 0.4758, 0.2485, 0.9797]]}}, "measured": ["Measured at an unlisted temperature: a = 7.409 Å, b = 7.666 Å, c = 7.042 Å and β = 116.04° (Baber et al., New Journal of Chemistry, 2003; COD 7050579). The relaxed volume is 0.2% smaller. In the measured cell, the relaxed fractional coordinates put every atom but H within 0.02 Å of its measured place, and every H within 0.17 Å. A measured place of H is often rough, above all where it was found with X-rays, which hardly see H and put it too near the atom that it is bonded to."], "notes_on_the_results": {"notes": ["Relaxed H₄B₂O₄ (its formula unit is taken as H₂BO₂): space group P2_1/c, 40 atoms in the primitive cell, 8.96 Å³ per atom, 1.66 g/cm³", "Neighbours: H1 and H2 have 1 O at 0.98 Å, and face 1 O at 1.78 to 1.79 Å (O–H···O 161 to 162°). H3 and H4 have 1 O at 0.99 Å, and face 1 O at 1.71 Å (O–H···O 166 to 167°). B1 and B2 have 2 O at 1.37 Å (116° apart) and 1 B at 1.71 to 1.72 Å. O1, O2, O3 and O4 have 1 H at 0.98 to 0.99 Å and 1 B at 1.37 Å.", "The strongest bonds, judged by their lengths, form separate H₄B₂O₄ groups, and the shortest contact between those is H–O at 1.71 Å. Between atoms other than H it is O–O at 2.68 Å.", "DFT ends in this structure both from the starting structure and from a learned potential's guess.", "Formation energy: −1.422 eV per atom, from H₂ molecules, α-rhombohedral B (space group R-3m) and O₂ molecules.", "Cohesive energy: 4.71 eV per atom, from free atoms. The elements' own are H 2.33, B 6.16, O 2.81.", "Magnetism: no moments survive from a start with parallel spins.", "Band gap (r²SCAN): 5.25 eV, direct, at Γ. The valence bands are as high at a point near k = (0.07, 0, −0.27), to within 0.01 eV. Here k is in the reciprocal axes of the conventional cell."]}, "run_times": {"this_calculation": ["The learned potential PET-MAD, first guess at the structure, which DFT may not use (40 atoms): 18 s on 4 vCPUs (AMD EPYC).", "VASP, r²SCAN single point, 2 runs (40 atoms, 16 k-points, spin-polarised, light settings): 11 min each on 4 vCPUs (AMD EPYC).", "The learned potential PET-OMat, finite-difference Hessian to precondition DFT's relaxation, 3 runs (40 atoms): 12 to 24 s each on 4 vCPUs, summing to 60 s.", "VASP, r²SCAN relaxation, 3 runs (40 atoms): from 6.5 min (16 k-points, 5 steps) to 22 min (8 k-points, 10 steps) on 16 vCPUs, summing to 36 min.", "VASP, r²SCAN single point with band energies (40 atoms, 36 k-points, bands at 95 k-points): 9.8 min on 16 vCPUs (AMD EPYC).", "Together these used 14 vCPU-hours."]}}